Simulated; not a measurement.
{"formula": "Sr2ScOsO6", "space_group": "P2_1/c", "property": "band gap", "method": {"name": "HSE06, without phonons or spin–orbit coupling", "program": "dft", "known_error": "In our one test on a magnet of a 4d or 5d metal HSE06's gap was about 2 eV wider than the measured one, and in 44 magnetic insulators of 3d metals it missed by 0.7 eV on average."}, "notes": ["Spin–orbit coupling, which is left out, may change this gap.", "Coordinates of k are in the reciprocal axes of the conventional cell.", "The remaining notes are on the crystal's structure and ground state.", "The magnetic orders were compared without spin–orbit coupling, which is strong on Os, and can change which is lowest.", "r²SCAN can choose the wrong magnetic order, or give one to a crystal that really has none."], "caution": "Some of these results are doubtful; see the notes after them.", "structure": {"cell": {"a": 5.665, "b": 5.646, "c": 9.781, "beta": 125.31}, "sites": [["Sr", "4e", 0.253, 0.0157, 0.7504], ["Sc", "2a", 0, 0, 0], ["Os", "2d", 0.5, 0, 0.5], ["O", "4e", 0.2079, 0.0055, 0.2575], ["O", "4e", 0.2611, 0.7202, 0.0258], ["O", "4e", 0.3064, 0.2343, 0.0258]], "relaxed_in": "r²SCAN", "starting_structure": "a calculated one from the Open Quantum Materials Database"}, "values": {"band_gap_eV": 1.8, "gap_type": "indirect", "valence_top_at": "zone-boundary point k = (0.5, 0.5, −0.5)", "conduction_bottom_at": "zone-boundary point k = (0, 0, 0.5)", "least_direct_gap_eV": 2.12, "least_direct_gap_at": "zone-boundary point k = (0, 0, 0.5)", "band_gap_with_spin_orbit_eV": null}, "ground_state": {"method": "r²SCAN", "program": "dft", "energy_above_hull_meV_per_atom": 0, "band_gap_eV": 0.6, "band_gap_with_spin_orbit_eV": 0.54, "magnetic_order": "antiferromagnetic"}, "notes_on_the_results": {"notes": ["HSE06 can hold up moments and open a false gap in a compound of a 4d or 5d metal that is really a metal, as many ruthenates and molybdates are.", "HSE06 with spin–orbit coupling isn't set up here for magnets. The change that the coupling makes in r²SCAN would leave a gap of 1.74 eV, but what it does to this partly filled shell there needn't hold in HSE06."]}, "run_times": {"this_property": ["HSE06 single point with band energies (20 atoms, 36 k-points, bands at 7 k-points, spin-polarised): 57 s on 16 vCPUs (Intel Xeon)."]}}